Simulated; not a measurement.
{"property": "capture of carriers at a defect's level", "host": "monoclinic ZrO₂", "formula": "ZrO2", "space_group": "P2_1/c", "defect": "N on a site of O", "symbol": "N_O", "level": "(+1/0)", "lies_on": "site 2 of O's 2 kinds (3 Zr at a mean 2.09 Å in the crystal)", "series": ["Capture at the levels of N_O in monoclinic ZrO₂", "Capture at the (+1/0) level of N_O in monoclinic ZrO₂, alone and with a neighbouring defect", "Capture at the (+1/0) level of defects on a site of O in monoclinic ZrO₂", "Capture at the (+1/0) level of N on an anion's site, in several hosts"], "method": "Every value is calculated by DFT, and not measured, in our plane-wave PAW DFT code. Each is under its method's name: the screened hybrid HSE06; DD-r²SCAN, which is r²SCAN with a share of 1/ε∞ = 0.206 of unscreened exact exchange; the middle-range hybrid HISS; or plain r²SCAN, whose gap is too narrow. The cell has 144 sites, on r²SCAN's lattice, with one mean-value k-point and smooth cutoffs centred on 510 eV (HSE06 and HISS) and 540 eV (DD-r²SCAN and r²SCAN). Each charge's start came from a search of many sites, shapes and spins in r²SCAN and HSE06, on an earlier build. HSE06 relaxed those starts. To find two states that a downhill path joins, one charge's structure is then given the other charge and relaxed. Each method relaxed both states at those spins, and followed each along the line through the minima, with closed shells kept unpolarised. Lower electronic states were searched for at both minima's structures, and not at the other points. The points take a looser SCF tolerance than the default, which moved a test's energy by under 0.2 meV. Where the carrier leaves its orbital on the defect, the difference of the two curves is extended as a straight line. Levels have Kumagai and Oba's correction (Phys. Rev. B 89, 195205), and count from that method's own band edges. The ions beyond the cell are added, as a second vibration that a point charge displaces, to the relaxation energies, Huang–Rhys factors, light, barriers and cross-sections. Cross-sections follow Alkauskas, Yan and Van de Walle (Phys. Rev. B 90, 075202), on each method's anharmonic curves. All take HSE06's electron–phonon coupling with the bands within 26 meV of the edge, uncorrected for the cell's charge, and a point charge's Sommerfeld factor at HSE06's harmonic mean mass. That analysis is by our own code. There is no spin–orbit coupling, dispersion term, vibrational entropy or narrowing of the gap by vibrations.", "lab_check": {"result": "This kind missed most of the marks that were set before it was compared with measurements. Only its levels passed. The figures are HSE06's, mostly for Si, Ge and GaN, and no gate oxide or silicon nitride was checked.", "levels": "Passed in HSE06 and DD-r²SCAN, and missed in the other two. 55 of 57 were found, and missed by 0.13 eV on average (10% of the gap), and by up to 0.67. DD-r²SCAN's missed by 0.13, HISS's by 0.18 and r²SCAN's by 0.28. Differences within a host missed by 0.14 eV, which is 90% of their mean size, though those over 0.2 eV had the right sign in 93% of pairs. The only three in oxides (Ga₂O₃ and ZnO) were all about 0.4 eV too shallow (34 to 71% of their depth). HSE06's gaps of GaN and AlN are 8% too narrow, and the other hybrids' 5 to 16% too wide. Oxides' gaps may be further off.", "relaxation_energies": "Missed. 20 were too large by 0.17 eV on average (53% of the measured mean), as an offset and not a factor, and the other hybrids' were larger still. In GaN about 0.07 eV of that comes from how the measured ones are defined. Changes within a host were good to 28%, and those over 0.1 eV had the right sign in 96% of pairs. Ten phonon energies were 37% too low, largely as they leave out the ions beyond the cell.", "light": "Missed. All 16 energies were too low, by 0.45 eV on average (17%; DD-r²SCAN's missed by 12% and HISS's by 11%) and by up to 1.3 in ZnO, though changes over 0.2 eV within a host all had the right sign. Ten widths in GaN were within 11% on average, but their order was unreliable.", "cross_sections": "Missed badly. 30 of 44 got a value. The 16 that release under three times their relaxation energy were off by a median factor of 10, and by up to 10⁵. The other 14 were off by a median factor of about 6,000, and by up to 10¹⁰ or more, nearly all too low, as were all 7 at attractive centres.", "barriers": "Missed. The cross-sections' own had a value for only 11, which missed by 0.02 eV on average, or as much as their size. Of the 16 classical barriers on the curves, 8 were under 0.1 eV, and the rest were 0.12 to 2.3 eV. So a high barrier or a small cross-section here doesn't show that the real capture is slow."}, "known_error": "A random sample, of 69 levels of 25 defects, was repeated in HSE06 in a cell about twice as large, at one k-point. In gaps over 2 eV the levels moved by 0.3% of the gap on average, the relaxation energies by 1.5% of their mean and the barriers by 5% of theirs. In narrower gaps those were 1.3%, 7% and 27%, the last mostly in a few cases. Cross-sections typically moved under twofold, but at worst by over 10⁵ (in Ge). By the later, fuller set of those repeats, about one in nine distances between the minima, and one in seven Huang–Rhys factors, moved by 10% or more. Searching 26 crossings in all coordinates changed their barriers by about 20% of their mean, and lowered 5 by over 0.1 eV. In a small cell, VASP's HSE06 repeated 172 sums of the two relaxation energies to 0.3% of their mean in the wider gaps, and to 0.5% in the narrower. In one more it ended in another electronic state, and was 55% higher. A barrier that rests on an extended curve is rough. Searching 61 defects again, with three times the random moves, found a lower state at 7 of their 183 stable charges (4%).", "definitions": "Q is the mass-weighted distance along the straight line from the higher charge's minimum (x = 0) to the lower's (x = 1). A charge's relaxation energy is its energy at the other's structure above its own minimum. Its phonon energy is from the cell's curvature along Q about that minimum, and its Huang–Rhys factor counts the phonons in its relaxation. A barrier on the curves is the least classical energy at which the two states meet, with the carrier at its band's edge. Tunnelling or a crossing off the line can make a real activation energy far lower, and a repulsive centre's field adds to it. Marcus's is (released − λ)²/4λ, for the mean relaxation energy λ, where the two are within twofold. A capture is inverted if it releases more than the final charge's relaxation energy. Light's energies are vertical ones, between the level and that band's edge. They're given where they lie in the gap and both charges keep the carrier on the defect, and don't show that it glows. A width is at half height, for a Gaussian. It takes one vibration along the line for all those in the cell, and so is narrower than they would give wherever soft and stiff ones both take part. A cross-section is for direct capture by many phonons alone, into one final structure, and is the coefficient over √(3kT/m), with the density-of-states mass. It leaves out capture through excited or hydrogen-like states, other vibrations, Auger capture and light, so a real one can be far larger. The carrier is taken to be in its band, though many oxides trap holes by themselves. A host's atom between the sites, with an empty site beside it, has sometimes just swung aside by about 1 Å, with its bonds whole. A small v is a vacancy.", "notes_with_values_in_HSE06_unless_they_name_another_method": ["In this host HSE06 traps a hole with no defect, about 0.18 eV from its band's edge. So a defect binds one only by as much as its level is deeper than that.", "Some of these results are doubtful; see the notes after them."], "band_gap_eV": {"HSE06": 5.29, "DD-r²SCAN": 6.01, "HISS": 6.14, "r²SCAN": 4.15}, "level_above_valence_band_eV": {"HSE06": 2.02, "DD-r²SCAN": 2.12, "HISS": 2.42, "r²SCAN": 1.05}, "distance_between_the_minima_u½Å": {"HSE06": 5.49, "DD-r²SCAN": 5.49, "HISS": 5.46, "r²SCAN": 5.58}, "longest_move_of_an_atom_Å": {"HSE06": 0.88, "DD-r²SCAN": 0.86, "HISS": 0.88, "r²SCAN": 0.88}, "part_of_each_relaxation_energy_from_ions_beyond_the_cell_eV": 0.27, "states": [{"charge": 1, "net_spin_μB": 0, "structure_in_HSE06": "One N lies 0.57 Å from a 3-fold site of O, with 1 O at 1.48 Å and 3 Zr at 2.16 to 2.20 Å. Of the host's other atoms, these have drawn apart: Zr–O from 2.16 to 3.10 Å.", "relaxation_energy_eV": {"HSE06": 2.43, "DD-r²SCAN": 2.41, "HISS": 2.69, "r²SCAN": 1.72}, "phonon_energy_meV": {"HSE06": 78, "DD-r²SCAN": 77, "HISS": 83, "r²SCAN": 71}, "Huang_Rhys_factor": {"HSE06": 31.0, "DD-r²SCAN": 31.0, "HISS": 32.0, "r²SCAN": 24.0}}, {"charge": 0, "net_spin_μB": 1, "structure_in_HSE06": "One N lies on a 3-fold site of O, with 3 Zr at 2.12 to 2.20 Å and 2 O at 2.60 to 2.62 Å.", "relaxation_is_a_rough_one_from_an_extended_curve_in": "HSE06, DD-r²SCAN, HISS and r²SCAN", "relaxation_energy_eV": {"HSE06": 3.73, "DD-r²SCAN": 4.09, "HISS": 4.59, "r²SCAN": 3.61}, "phonon_energy_meV": {"HSE06": 39, "DD-r²SCAN": 39, "HISS": 41, "r²SCAN": 37}, "Huang_Rhys_factor": {"HSE06": 92.0, "DD-r²SCAN": 100.0, "HISS": 110.0, "r²SCAN": 93.0}}], "electron_capture": {"reaction": "N_O(+1) + e⁻ → N_O(0)", "centre": "attractive", "energy_released_eV": {"HSE06": 3.27, "DD-r²SCAN": 3.89, "HISS": 3.72, "r²SCAN": 3.1}, "barrier_rests_on_an_extended_curve_in": "HSE06, DD-r²SCAN, HISS and r²SCAN", "barrier_on_the_curves_eV": {"HSE06": 0.04, "DD-r²SCAN": 0.01, "r²SCAN": 0.05}, "Marcus's_barrier_eV": {"HSE06": 0.0, "DD-r²SCAN": 0.03, "HISS": 0.0}, "no_cross_section": "No usable electron–phonon coupling was obtained."}, "hole_capture": {"reaction": "N_O(0) + h⁺ → N_O(+1)", "centre": "neutral", "energy_released_eV": {"HSE06": 2.02, "DD-r²SCAN": 2.12, "HISS": 2.42, "r²SCAN": 1.05}, "barrier_on_the_curves_eV": {"DD-r²SCAN": 0.06, "HISS": 0.05}, "Marcus's_barrier_eV": {"HSE06": 0.09, "DD-r²SCAN": 0.1, "HISS": 0.1}, "no_cross_section": "No usable electron–phonon coupling was obtained."}, "agreement_between_methods": {"the_level_lies": {"in the gap's lower half": "HSE06, DD-r²SCAN, HISS and r²SCAN"}, "the_lower_barrier_on_the_curves_is": {"the electron's": "HSE06, DD-r²SCAN and r²SCAN", "neither, within 0.05 eV or both too high": "HISS"}, "the_electron's_capture_is": {"not inverted": "HSE06, DD-r²SCAN, HISS and r²SCAN"}, "the_hole's_capture_is": {"not inverted": "HSE06, DD-r²SCAN, HISS and r²SCAN"}, "range_of_λ_among_the_hybrids_as_percent_of_its_mean": 17}, "atoms_in_HSE06": {"orbital_that_takes_the_carrier": "By Löwdin's projections at x = 0.5 and one k-point, which can make like atoms differ, it has 55% on N1 (mostly p) and 21% on O1 (mostly p), and 1% on the half of the atoms that is furthest from the defect.", "bonds_and_near_distances_that_change_most_Å_from_+1_to_0": ["O1–N1 1.475 → 2.781", "Zr5–O1 3.103 → 2.173", "Zr1–O1 2.979 → 3.819", "O1–Zr4 2.209 → 2.067", "O6–Zr3 2.133 → 2.271", "Zr5–O7 2.041 → 2.150"], "columns": "atom | place at x = 0, in Å from the defect's middle | move to x = 1, in Å | moments at x = 0 and 1, in μB | Bader charges likewise", "nearest_atoms": ["N1 | 0.00 0.00 0.00 | 0.22 -0.31 -0.38 | 0.00 0.72 | -0.96 -1.24", "O1 | -0.14 0.52 1.37 | -0.05 -0.02 0.88 | 0.00 0.03 | -0.95 -1.33", "Zr1 | 1.46 1.21 -1.05 | 0.04 0.01 -0.05 | 0.00 0.04 | 2.70 2.69", "Zr2 | -1.50 -1.44 -0.61 | -0.03 -0.03 -0.05 | 0.00 0.03 | 2.69 2.68", "Zr3 | 1.11 -1.13 1.53 | -0.11 0.12 0.03 | 0.00 0.02 | 2.66 2.69", "O2 | -0.68 -2.15 1.27 | -0.04 0.01 -0.01 | 0.00 0.00 | -1.34 -1.34", "O3 | 2.61 0.11 0.56 | 0.00 0.02 0.00 | 0.00 0.01 | -1.39 -1.39", "O4 | -2.67 0.13 0.57 | 0.10 -0.01 0.00 | 0.00 0.01 | -1.37 -1.39", "O5 | 0.59 0.37 -2.81 | 0.12 0.17 -0.21 | 0.00 0.01 | -1.34 -1.34", "Zr4 | -1.97 1.65 1.87 | 0.07 -0.03 0.10 | 0.00 0.00 | 2.73 2.73", "O6 | 2.13 -2.54 0.30 | -0.01 0.00 0.01 | 0.00 0.01 | -1.39 -1.39", "Zr5 | 0.65 1.25 4.29 | -0.06 -0.07 -0.12 | 0.00 0.00 | 2.71 2.73", "O7 | 1.28 2.68 5.60 | -0.02 -0.01 -0.03 | 0.00 0.00 | -1.37 -1.39"]}, "curves_in_HSE06": {"columns": "x | Q in u½Å | the cell's energy in eV above its own minimum, of N_O(+1) | of N_O(0). Brackets mark a point that the curve leaves out, as one charge's electrons are changing their state there or before it, and a dash one that wasn't obtained.", "points": ["-0.27 | -1.49 | 2.674 | –", "-0.22 | -1.19 | 1.456 | –", "-0.16 | -0.85 | 0.631 | –", "-0.11 | -0.61 | 0.288 | (3.494)", "0.00 | 0.00 | 0.000 | (3.135)", "0.12 | 0.69 | 0.204 | 2.726", "0.25 | 1.37 | 0.622 | 2.041", "0.38 | 2.06 | 1.076 | 1.403", "0.50 | 2.74 | 1.479 | 0.915", "0.62 | 3.43 | 1.782 | 0.544", "0.75 | 4.11 | 1.973 | 0.263", "0.88 | 4.80 | 2.071 | 0.073", "1.00 | 5.49 | 2.161 | 0.000", "1.18 | 6.46 | 2.481 | 0.196", "1.30 | 7.15 | 2.978 | 0.644", "1.43 | 7.82 | 3.811 | 1.449", "1.54 | 8.45 | 5.034 | 2.656"]}, "host_crystal": {"primitive_cell_Å": ["5.1534 0.0000 -0.0098", "0.0000 5.2249 0.0000", "-0.8617 0.0000 5.2606"], "supercell_matrix": [[-1, -2, -1], [1, -2, 1], [-2, 1, 1]], "nearest_image_Å": 12.5, "means_over_directions_in_r²SCAN": {"optical_permittivity": 4.86, "static_permittivity": 20.1, "mean_longitudinal_optical_phonon_meV": 87}, "masses_of_one_band_and_valley_in_HSE06": {"electron": {"density_of_states": 3.1, "harmonic_mean": 1.4}, "hole": {"density_of_states": 3.3, "harmonic_mean": 2.6}}}, "notes_on_the_results": {"notes_with_values_in_HSE06_unless_they_name_another_method": ["N_O(+1) is never the lowest charge (a negative U), by at least 0.12 eV: +2 and -1 are equal at 1.85 eV from the valence band's edge, though their lowest states and its own aren't all on one kind of site.", "At the other charge's structure N_O(+1) has a lower electronic state than the one whose values are given: by 0.75 eV in HSE06 (net spin 2 μB), 0.97 eV in DD-r²SCAN (net spin 2 μB), 1.00 eV in HISS (net spin 2 μB) and 0.53 eV in r²SCAN (net spin 2 μB).", "N_O(0) is never the lowest charge (a negative U), by at least 0.29 eV: +2 and -1 are equal at 1.85 eV from the valence band's edge, though their lowest states and its own aren't all on one kind of site.", "In HSE06, DD-r²SCAN, HISS and r²SCAN an atom moves by over 0.6 Å, so one straight vibration describes the change only roughly.", "In HISS the carrier changes its orbital on the defect between the minima. The curves keep to one orbital, so barriers beyond that change are less sure."]}, "run_times": ["HSE06 relaxation and search for lower electronic states in our DFT code, 3 runs (144 atoms): 23 to 39 s each on one H100.", "HSE06 in our DFT code: both charges' relaxations, the points of both curves, and the searches for lower electronic states (144 atoms): 255 s on one H100.", "HSE06 relaxation of the perfect supercell, and band edges in the primitive cell, in our DFT code (144 atoms): 16 s on one H200.", "HSE06 electron–phonon couplings with the band edges in our DFT code (144 atoms): 59 s on one H100.", "DD-r²SCAN in our DFT code: both charges' relaxations, the points of both curves, and the searches for lower electronic states (144 atoms): 313 s on one H100.", "DD-r²SCAN relaxation of the perfect supercell, and band edges in the primitive cell, in our DFT code (144 atoms): 24 s on one H200.", "HISS in our DFT code: both charges' relaxations, the points of both curves, and the searches for lower electronic states (144 atoms): 329 s on one H100.", "HISS relaxation of the perfect supercell, and band edges in the primitive cell, in our DFT code (144 atoms): 33 s on one H200.", "r²SCAN in our DFT code: both charges' relaxations, the points of both curves, and the searches for lower electronic states (144 atoms): 1,054 s on 32 vCPUs (AMD EPYC 9755).", "r²SCAN relaxation of the perfect supercell, and band edges in the primitive cell, in our DFT code (144 atoms): 12 s on 32 vCPUs (AMD EPYC)."]}